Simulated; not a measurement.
{"formula": "CaLa3GaSi3", "space_group": "Pmm2", "property": "Bader charges", "method": {"name": "r²SCAN, with Bader's analysis of the density", "program": "our DFT code", "known_error": "In our tests on over 100 crystals, our DFT code's and VASP's mean charges of an element differed by 0.01 e in the median, and by about 0.3 e at most, in perchlorates, where our DFT code's match a calculation with all the electrons."}, "notes": ["Sites are numbered by element in the order of the structure's list, and are given only where an element's atoms differ by 0.05 e or more.", "A Bader charge is not an oxidation state: in a salt it's usually smaller, and in an alloy it also counts how the atoms share the space.", "Our own script averages the atoms' charges, and gives any maximum of the density on a bond between two like atoms of a non-metal or metalloid to those atoms.", "Electrons between the atoms, as in an electride, count as an atom's unless the density has a maximum there.", "The remaining notes are on the crystal's structure and ground state.", "r²SCAN can give a metal moments that are too large, or that the real one lacks, and can choose the wrong order."], "caution": "The crystal's structure or ground state is in some doubt; see the notes after the results.", "values": {"mean_charges_e": {"Ca": 1.33, "La": 1.24, "Ga": -1.17, "Si": -1.3}, "charges_of_unlike_sites_e": {"La1": 1.21, "La2": 1.25, "La3": 1.27, "Si1": -1.24, "Si2": -1.45, "Si3": -1.2}, "mean_basin_volumes_Å3": {"Ca": 15.5, "La": 25.8, "Ga": 31.0, "Si": 28.0}}, "structure": {"cell": {"a": 4.041, "b": 4.559, "c": 11.288}, "sites": [["Ca", "1a", 0, 0, 0], ["La", "1b", 0, 0.5, 0.4957], ["La", "1c", 0.5, 0, 0.277], ["La", "1d", 0.5, 0.5, 0.7788], ["Ga", "1d", 0.5, 0.5, 0.0649], ["Si", "1a", 0, 0, 0.7033], ["Si", "1b", 0, 0.5, 0.2035], ["Si", "1c", 0.5, 0, 0.572]], "relaxed_in": "r²SCAN", "starting_structure": "a calculated one, made by putting other elements into a structure from the Materials Project or the Crystallography Open Database and relaxing it with the learned potential PET-OMat"}, "ground_state": {"method": "r²SCAN", "program": "our DFT code", "energy_above_hull_meV_per_atom": 32, "magnetic_order": "antiferromagnetic", "kind_of_order_is_decided_in_this_method": false}, "notes_on_the_results": {"notes": ["The remaining notes are on the crystal's structure and ground state.", "The magnetic order is undecided, since the lowest states are too close to rank with confidence."]}, "run_times": {"this_property": ["Our DFT code, r²SCAN single point with Bader charges (16 atoms, 252 k-points, spin-polarised): 1.8 min on 16 vCPUs (AMD EPYC)."]}}